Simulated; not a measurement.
{"formula": "Cs3ZnF6", "space_group": "C2/m", "property": "band gap", "method": {"name": "HSE06, without phonons or spin–orbit coupling", "program": "dft", "known_error": "We have no test on such magnets, and in our tests on 44 magnetic insulators of 3d metals HSE06 missed the measured gap by 0.7 eV on average."}, "notes": ["The least direct gap is taken within one spin.", "HSE06's band edges were sought on its k-mesh, at points where the ground state's bands lie at or near their edges, and where its own levels pointed to a narrower gap. So a place that symmetry doesn't fix is usually taken from those bands, and is only rough.", "Coordinates of k are in the reciprocal axes of the conventional cell.", "The remaining notes are on the crystal's structure and ground state.", "Without a U, r²SCAN can turn an insulating oxide or halide with moments into a metal.", "r²SCAN can give a metal moments that are too large, or that the real one lacks, and can choose the wrong order."], "caution": "The crystal's structure or ground state is in some doubt; see the notes after the results.", "values": {"band_gap_eV": 0.44, "gap_type": "indirect", "valence_top_at": "zone-boundary point k = (0.5, 0.5, 0)", "conduction_bottom_at": "Γ", "least_direct_gap_eV": 0.62, "least_direct_gap_at": "near k = (0, 0.5, 0)", "sizes_of_the_largest_moments_within_atomic_spheres_μB": {"Zn": 0.28, "F": 0.23}}, "structure": {"cell": {"a": 11.427, "b": 6.547, "c": 6.731, "beta": 124.96}, "sites": [["Cs", "2a", 0, 0, 0], ["Cs", "4i", 0.2457, 0, 0.743], ["Zn", "2d", 0, 0.5, 0.5], ["F", "4i", 0.2954, 0, 0.25], ["F", "8j", 0.0258, 0.2896, 0.3235]], "relaxed_in": "r²SCAN", "starting_structure": "a calculated one from the Open Quantum Materials Database"}, "ground_state": {"method": "r²SCAN", "program": "dft", "energy_above_hull_meV_per_atom": 6, "band_gap_eV": 0.0, "magnetic_order": "ferromagnetic", "kind_of_order_is_decided_in_this_method": false}, "notes_on_the_results": {"notes": ["Both edges belong to the minority spin.", "The remaining notes are on the crystal's structure and ground state.", "The crystal's relaxation began in space group P-1 with 10 atoms in the primitive cell, and ended within 0.03 Å of the higher symmetry of space group C2/m.", "The magnetic order is undecided, since the lowest states are too close to rank with confidence."]}, "run_times": {"this_property": ["HSE06 single point with band energies, 2 runs (10 atoms, 4×4×4 k-mesh, spin-polarised): 50 s (bands at 14 k-points) and 89 s (bands at 4 k-points) on 16 vCPUs."]}}